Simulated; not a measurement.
{"film": "amorphous In–Ga–Zn oxide (In:Ga:Zn = 3:1:1)", "defect": "an oxygen vacancy", "method": "Plane-wave PAW DFT in VASP 6.6.1, with the potentials In_d, Ga_d_GW, Zn, O and H, at 450 eV, in a periodic amorphous cell of about 72 metal atoms, made self-consistent at the one k-point (¼, ¼, ¼). Each run begins with a rough one in PBEsol, which in a charged cell gives a BRMIX warning, as it starts from neutral atoms. Every run is a single point at a structure that r²SCAN relaxed in our DFT code, in a cell that a learned potential had quenched. A defect's structure is a minimum from a search about one site. It needn't be the lowest there, nor its charge the stable one. The cell has one defect for about 100 O, and a uniform background cancels any charge. Its O are matched to the perfect film's by the least movement, which also names any vacant site, and a distance from the defect is from the nearest of that site and its H. r²SCAN and LAK are meta-GGAs, and HSE06 is a screened hybrid. A quadrupole coupling, as NMR sees it, is C_Q = eQV_zz/h, where V_zz is the largest principal value in size of the electric field gradient at the nucleus, with the atoms at rest and no spin. η is that tensor's asymmetry, from 0 to 1, and near 1 the sign of C_Q means little. Q is 2.85783 for ²H, −25.58 for ¹⁷O, 772 for ¹¹⁵In, 107 for ⁷¹Ga and 122 for ⁶⁷Zn, in mb (Pyykkö, Mol. Phys. 116, 1328, 2018), the last good to 8%. The cores are frozen, so their polarisation is left out. The atoms described are any H, any hydroxyl's O, the nearest metal to any H on metal and, where electrons are trapped, the nearby metal or pair of metals whose spheres gain most s electrons in r²SCAN. Beside an H, those must also match the metals that hold the electrons in our DFT code. If that leaves no O or no metal, the most changed one is added, which is that within 4 Å whose 1s level the defect moves most, up or down. In, Ga and Zn count as bonded to O within 2.65, 2.35 and 2.5 Å, and to H within 2.45, 2.2 and 2.25, and H to O within 1.3.", "film's_making": "The film is modelled by 8 cubic, periodic and stoichiometric cells of 168 atoms, with no surface and no hydrogen of their own. A learned potential cooled each from a melt, at 10 K/ps from 1,900 to 700 K, at no pressure. r²SCAN relaxed the cells to zero pressure, though a cube keeps a shear stress of about 1 GPa, and aged them: it put a vacancy (neutral, and +2) or a proton at each O, or a hydride beside each metal atom, relaxed, undid that and relaxed again, and kept any form that was over 0.04 eV lower with no O–O or metal–metal bond. A wider search can still find lower ones. A sputtered or ALD film isn't made so, and its structure may differ.", "known_errors": "Against PySCF's r²SCAN with all electrons in 11 small molecules, the gradients at In, Ga and Zn were on average 10 to 12% too small with the usual potentials, and 2 to 4% with semicore ones, which free the next s and p shells. With either they were about 4% too small at O, and 3% too large at H. In four cells of amorphous InGaZnO₄, semicore potentials raised In's by 10%, Ga's by 9% and Zn's by 4%. No value here is corrected for that. In five defects' cells with the usual potentials, a cutoff of 600 eV or four k-points moved an element's in r²SCAN by under 1% on average. No larger cell was tried, and no second code has repeated a film.", "lab_check": "Against seven measured couplings of Zn, Ga and O in crystalline oxides and hydroxides, r²SCAN's median miss was 20%, which misses our bar of 15%, LAK's 20% and HSE06's 18%. r²SCAN's were 20 to 26% too small at three Ga, 43% at the one Zn, and up to 17% too large at three O. With semicore potentials, which we tried afterwards, its median miss was 18%. We found none at In or H, or in a film.", "series": "Quadrupole couplings: oxygen vacancies in amorphous In–Ga–Zn oxide (In:Ga:Zn = 3:1:1)", "cell": {"name": "cell 5, site 107", "atoms_with_no_defect": "In42 Ga14 Zn14 O98", "side_Å": 13.07, "film's_density_g/cm³": 6.27}, "charge": "+2", "metals_about_the_vacant_site_in_the_perfect_film": "In3Zn", "atoms_within_4_Å_of_the_defect_or_described_below,_by_their_numbers_in_this_cell,_xyz_in_Å": "the vacant site: 0.00 0.00 0.00; In 31: -1.06 0.04 1.97; In 24: -1.61 -1.33 -1.12; O 77: 0.47 -1.57 -1.85; Zn 59: 0.14 2.52 -0.85; O 95: -2.56 -0.63 0.63; In 5: 2.09 -1.70 -0.54; O 93: -1.41 2.04 1.45; Zn 68: 2.25 1.14 1.43; O 104: 0.87 0.50 2.73; O 127: 1.32 1.62 -2.08; O 88: 2.99 0.26 -0.13; O 74: -1.48 0.27 -2.61; O 126: 1.20 2.82 0.75; O 96: 2.04 -2.07 1.57; O 137: -1.01 -3.20 -0.34; In 19: 0.53 -0.02 -3.41; O 92: -0.61 -2.10 2.70; O 110: -1.46 3.20 -1.65; Zn 57: -0.37 -3.63 1.47", "nuclei": [{"nucleus": "¹⁷O of atom 77", "is": "the most changed O within 4 Å", "neighbours_(and_how_many_O_each_metal_has)": "In at 2.08 Å (5 O), In at 2.20 Å (6 O), In at 2.22 Å (5 O), In at 2.34 Å (5 O)", "from_the_defect_Å": 2.47, "in_the_perfect_film": "In at 2.12 Å (5 O), In at 2.15 Å (5 O), In at 2.18 Å (6 O), In at 2.36 Å (6 O)", "moved_from_there_Å": 0.28, "in_the_perfect_film_in_r²SCAN": {"C_Q_MHz": 3.3, "η": 0.58}, "C_Q_MHz": {"r²SCAN": -2.36, "LAK": -2.22, "HSE06": -2.47}, "η": {"r²SCAN": 0.26, "LAK": 0.39, "HSE06": 0.2}}, {"nucleus": "⁶⁷Zn of atom 59", "is": "the most changed metal within 4 Å", "neighbours": "O at 1.91, 1.93 and 1.94 Å; nearest metal Zn at 3.14 Å", "from_the_defect_Å": 2.66, "in_the_perfect_film": "O at 2.00, 2.01, 2.02 and 2.07 Å; nearest metal Zn at 3.22 Å", "moved_from_there_Å": 0.59, "in_the_perfect_film_in_r²SCAN": {"C_Q_MHz": 9.2, "η": 0.49}, "C_Q_MHz": {"r²SCAN": 48.6, "LAK": 49.7, "HSE06": 49.1}, "η": {"r²SCAN": 0.22, "LAK": 0.21, "HSE06": 0.24}}], "other_atoms_within_4_Å": {"columns": "the atom (and its neighbours), its distance from the defect in Å, C_Q in MHz in the perfect film in r²SCAN, the same here in r²SCAN, LAK and HSE06, and η here in r²SCAN", "rows": ["In 31 (5 O, was 6 O) 2.23 -110 214 212 231 0.35", "In 24 (5 O, was 6 O) 2.37 157 -122 -120 -129 0.61", "O 95 (In3Zn) 2.71 1.59 3.35 3.12 3.56 0.86", "In 5 (5 O) 2.75 -197 -274 -271 -289 0.50", "O 93 (In2Ga) 2.87 -3.56 -4.07 -3.88 -4.23 0.55", "Zn 68 (4 O) 2.90 -17.3 20.3 20.8 20.8 0.77", "O 104 (In2Zn) 2.91 -4.14 5.42 5.14 5.63 0.28", "O 127 (In2Zn2) 2.95 2.84 3.33 3.22 3.44 0.64", "O 88 (In3Zn) 3.00 2.79 2.88 2.79 2.93 0.25", "O 74 (In3Ga) 3.01 -1.17 1.25 1.24 1.30 0.51", "O 126 (In2Zn2) 3.15 2.21 -2.22 -2.19 -2.22 0.53", "O 96 (In2Ga) 3.30 4.88 5.47 5.15 5.74 0.32", "O 137 (In3Zn) 3.37 -1.41 1.63 1.59 1.63 0.77", "In 19 (6 O) 3.45 -121 -121 -119 -129 0.45", "O 92 (In2GaZn) 3.47 -2.08 -2.01 1.97 -2.12 1.00", "O 110 (In2Zn) 3.88 6.16 6.05 5.59 6.29 0.08", "Zn 57 (4 O) 3.94 15.2 14.5 14.9 14.9 0.74"]}, "run_times": ["r²SCAN ground state, with core levels and field gradients, in VASP, 2 runs (167 to 168 atoms): 960 to 1,169 s each on 16 vCPUs (AMD EPYC, Intel Xeon).", "LAK ground state, with core levels and field gradients, in VASP (167 atoms): 1,023 s on 16 vCPUs (AMD EPYC).", "HSE06 ground state, with core levels and field gradients, in VASP (167 atoms): 2,799 s on 16 vCPUs (AMD EPYC)."]}